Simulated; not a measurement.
{"property": "hyperfine couplings of a paramagnetic defect, as ESR and ENDOR would see them", "host": "α-quartz SiO₂", "formula": "SiO2", "defect": "Ga on a site of Si next to an interstitial Li", "symbol": "Ga_Si–Li_i", "charge": -1, "spin_S": "1/2", "method": "Every coupling is calculated by DFT, and not measured, in the plane-wave PAW program VASP 6.6.1 (a patched build), with the tensors as in Szász, Hornos, Marsman and Gali (Phys. Rev. B 88, 075202). Each is under its method's name: the screened hybrid HSE06; DD-PBE0, an unscreened hybrid with a share of 1/ε∞ = 0.417 of exact exchange (with ε∞ from r²SCAN in our DFT code); the meta-GGA r²SCAN; or the GGA PBEsol. With less exact exchange a trapped carrier tends to spread further. The cell has 144 sites, on r²SCAN's lattice from our DFT code, with the Γ point alone, a cutoff of 435 eV and the PAW files Ga_d_GW, Li_sv_GW, O and Si_GW. The starting structure and the spin came from an earlier search over sites, shapes and spins, in r²SCAN and HSE06 in our DFT code. HSE06 relaxed it at that spin, aiming at forces under 0.05 eV/Å. Each method was then made self-consistent at that one structure and spin, from HSE06's orbitals. The contact term includes VASP's perturbative term for the core's polarisation at O, which VASP finds with a GGA's potential in every method. It leaves out the frozen core's polarisation at Ga and Si. The calculation is scalar-relativistic, with no spin–orbit coupling, and so has no g shift and no orbital term. It has no vibrations either. Nuclear spins, moments and abundances are from EasySpin's table, after Stone (IAEA INDC(NDS)-0658 and 0650).", "lab_check": "For nuclei other than transition-metal guests' own, the method passed its check against 73 measured couplings of 45 centres: HSE06's median error in a coupling's size was 7%, with 65 within 30%. DD-PBE0's was 7%, r²SCAN's 10% and PBEsol's 19%. HSE06's median error in 16 measured quadrupole couplings' sizes was 8%, and 58 of 71 centres had the point group of their source's model. Signs weren't checked, and many of the measured values were read from abstracts or from others' tables. Another 8 measured centres have no finished calculation.", "known_error": "In tests in HSE06 on a few centres, the largest coupling of the atom with the most spin changed by up to 7% in a cell twice as large (5 centres, in SiC, AlN, Si₃N₄ and HfO₂), by up to 3% with a higher cutoff and finer grids (9 centres), and by under 1% when relaxed further (10). In the first two of those tests, weaker couplings changed by up to 11% and 6%. All of those were at the Γ point. For five more centres in smaller cells of InGaZnO₄, In₂O₃ and ZnO, three of them at a mean-value point, the higher cutoff and finer grids changed none by over 4%. In narrower gaps the spin reaches further, and the errors are larger: for Se⁺ in Si, in PBEsol, 512 sites on a mesh changed the nearest Si's coupling by about 20%, and a weaker one by over a factor of two. Each PAW file was tested on a few small radicals or free ions, against all-electron X2C in PySCF in the same functional, with the coupling's operator by our own code. Each isotope below has VASP's error in a for the worst test with s-like spin, and for the worst with pure p or d spin, whose a comes from polarisation alone, where there was such a test. Those errors are percentages of the all-electron HSE06 value, and a positive one lies on the side away from zero. With p or d spin, much of r²SCAN's and PBEsol's difference from HSE06 in a is this error in the core's treatment, so b and the atoms' spins compare the functionals more fairly. The field gradients weren't tested in that way. Quadrupole couplings of B, Zn, Ga, Ge and In may be somewhat off. Searching 61 defects again, with three times the random moves, found a lower state at 7 of their 183 stable charges (4%).", "definitions": "Couplings are for H = S·A·I, with the state's whole spin S, and include the sign of the isotope's magnetic moment. The isotropic part a is the contact term. The axial part b is half of the dipolar principal value of largest size, so an axial tensor has a + 2b along its axis and a − b across it. At g = 2, 28.0 MHz splits a line by 1 mT. Vzz is the electric field gradient's principal value of largest size, and η is |Vxx − Vyy|/|Vzz|. In the methods other than HSE06, b and Vzz are from the principal values whose axes lie nearest to HSE06's. An atom's spin is the net spin, in electrons, of all the space that is nearer to it than to any other atom, so a vacancy's is shared among its neighbours. The parts by angular momentum are those within its PAW sphere, which misses much of a diffuse orbital and can take in some of a neighbour's. Places are in Å from the defect's middle. They and the axes are in the Cartesian frame of the primitive cell below. A small v is a vacancy.", "notes": ["In the search this charge was never the lowest, at any Fermi level in the gap, so it would be seen only out of equilibrium, as after light or irradiation.", "The quadrupole coupling of Li may be somewhat too large. "], "structure_in_HSE06": {"in_words": "One Ga lies 0.44 Å from a 4-fold site of Si, with 4 O at 1.85 to 2.11 Å. One Li lies between the sites, with 4 O at 1.80 to 2.05 Å and 1 Si at 2.63 Å. Those two atoms are 2.75 Å apart.", "atoms_as_element_x_y_z_spin": ["Ga 0.56 1.25 0.04 0.48", "Li -0.56 -1.25 -0.04 0.00", "O -0.45 -0.09 1.32 0.14", "O 0.57 -0.36 -1.16 0.01", "O 2.35 1.21 0.48 0.04", "O 0.55 2.53 -1.34 0.13", "O -0.45 -3.19 0.58 0.00", "O -2.31 -2.08 -0.70 0.00", "O -0.37 3.65 -3.43 0.01"]}, "spin_on_all_atoms_by_element": {"HSE06": {"Ga": 0.48, "Li": 0.0, "O": 0.49, "Si": 0.03}, "DD-PBE0": {"Ga": 0.5, "Li": 0.0, "O": 0.47, "Si": 0.03}, "r²SCAN": {"Ga": 0.46, "Li": 0.01, "O": 0.49, "Si": 0.04}, "PBEsol": {"Ga": 0.41, "Li": 0.01, "O": 0.53, "Si": 0.06}}, "isotopes": {"⁶⁹Ga": {"I": "3/2", "γ/2π_MHz/T": 10.248, "Q_barn": 0.171, "natural_abundance_percent": 60.108, "tests_on_radicals": {"with s-like spin": {"all_electron_a_in_HSE06_MHz": 1783, "VASP's_error_percent": {"HSE06": -1, "r²SCAN": -3, "PBEsol": 0}}, "with pure p spin": {"all_electron_a_in_HSE06_MHz": -310, "VASP's_error_percent": {"HSE06": 22, "r²SCAN": 31, "PBEsol": 5}}, "VASP's_error_in_b_in_HSE06_percent": -2}}, "⁷Li": {"I": "3/2", "γ/2π_MHz/T": 16.548, "Q_barn": -0.04, "natural_abundance_percent": 92.41, "tests_on_radicals": {"with s-like spin": {"all_electron_a_in_HSE06_MHz": 385, "VASP's_error_percent": {"HSE06": -5, "r²SCAN": -7, "PBEsol": -4}}}}, "¹⁷O": {"I": "5/2", "γ/2π_MHz/T": -5.774, "Q_barn": -0.0256, "natural_abundance_percent": 0.038, "tests_on_radicals": {"with s-like spin": {"all_electron_a_in_HSE06_MHz": -275, "VASP's_error_percent": {"HSE06": 3, "r²SCAN": 15, "PBEsol": 6}}, "with pure p spin": {"all_electron_a_in_HSE06_MHz": -58.8, "VASP's_error_percent": {"HSE06": 5, "r²SCAN": 69, "PBEsol": 19}}, "VASP's_error_in_b_in_HSE06_percent": 2}}, "²⁹Si": {"I": "1/2", "γ/2π_MHz/T": -8.465, "natural_abundance_percent": 4.6832, "tests_on_radicals": {"with s-like spin": {"all_electron_a_in_HSE06_MHz": -416, "VASP's_error_percent": {"HSE06": 1, "r²SCAN": -5, "PBEsol": 2}}, "with pure p spin": {"all_electron_a_in_HSE06_MHz": -145, "VASP's_error_percent": {"HSE06": 3, "r²SCAN": -15, "PBEsol": 8}}, "VASP's_error_in_b_in_HSE06_percent": -1}}}, "about_the_shells": "No symmetry was imposed on the runs. The approximate point group has those of the crystal's operations that keep the nearby atoms within 0.07 Å (0.2 Å in a flexible network, if its bonds match), and the main spins and their couplings within 15%, in HSE06 or on a mesh if one was run. Spins and tensors are averaged over it, since the supercell and its k-point often have less symmetry than the defect. Where they split like nuclei by more than that, the group found is too low. A shell is the nuclei of one element that lie about as far from the defect's middle and whose principal values match within about 5% of the largest, by symmetry or by chance. Its values are their mean, and its place, neighbours and axis are those of one of them. Only the defect's own atoms, those with the most spin and the most strongly coupled are given, and none that lies nearly as close to the defect's image in the next cell. The values are for one frozen structure, whose spin can be gathered on fewer atoms than ESR finds. A real centre that hops or tunnels between like distortions shows their average, and one on another of the host's sites may differ.", "approximate_point_group": "C1", "shells": [{"nucleus": "⁶⁹Ga", "count": 1, "role": "the defect's own and the one with the most spin in HSE06", "place_Å": "0.56 1.25 0.04", "neighbours": "4 O at 1.85 to 2.11 Å", "spin_on_each_atom": {"HSE06": 0.477, "DD-PBE0": 0.499, "r²SCAN": 0.464, "PBEsol": 0.407}, "spin_in_its_sphere_in_HSE06": {"s": 0.208, "p": 0.09, "d": 0.01}, "isotropic_a_MHz": {"HSE06": 4190, "DD-PBE0": 4282, "r²SCAN": 4124, "PBEsol": 3723}, "axial_b_MHz": {"HSE06": 57.5, "DD-PBE0": 63.3, "r²SCAN": 56.4, "PBEsol": 45.3}, "principal_values_in_HSE06_MHz": [4305, 4135, 4131], "axis_of_b_in_HSE06": "0.72 -0.40 -0.57", "quadrupole_coupling_eQVzz/h_MHz": {"HSE06": 29.5, "DD-PBE0": 30.5, "r²SCAN": 28.7, "PBEsol": 27.7}, "η_in_HSE06": 0.35}, {"nucleus": "⁷Li", "count": 1, "role": "the defect's own", "place_Å": "-0.56 -1.25 -0.04", "from_the_nearest_atom_with_the_most_spin_Å": 2.74, "neighbours": "4 O at 1.80 to 2.05 Å and 1 Si at 2.63 Å", "spin_on_each_atom": {"HSE06": 0.004, "DD-PBE0": 0.004, "r²SCAN": 0.005, "PBEsol": 0.006}, "isotropic_a_MHz": {"HSE06": 1.7, "DD-PBE0": 1.18, "PBEsol": 3.06}, "axial_b_MHz": {"HSE06": 0.89, "DD-PBE0": 0.93, "r²SCAN": 0.87, "PBEsol": 0.79}, "principal_values_in_HSE06_MHz": [3.49, 1.21, 0.4], "axis_of_b_in_HSE06": "0.12 0.91 0.41", "quadrupole_coupling_eQVzz/h_MHz": {"HSE06": -0.21, "DD-PBE0": -0.22, "r²SCAN": -0.21, "PBEsol": -0.21}, "η_in_HSE06": 0.53}, {"nucleus": "¹⁷O", "count": 1, "place_Å": "-0.45 -0.09 1.32", "from_the_nearest_atom_with_the_most_spin_Å": 2.11, "neighbours": "1 Si at 1.58 Å, 1 Li at 1.80 Å and 1 Ga at 2.11 Å", "spin_on_each_atom": {"HSE06": 0.14, "DD-PBE0": 0.141, "r²SCAN": 0.139, "PBEsol": 0.134}, "spin_in_its_sphere_in_HSE06": {"s": 0.016, "p": 0.095}, "isotropic_a_MHz": {"HSE06": -149, "DD-PBE0": -154, "r²SCAN": -150, "PBEsol": -137}, "core's_part_of_a_in_HSE06_MHz": 14.6, "axial_b_MHz": {"HSE06": -20.5, "DD-PBE0": -21.0, "r²SCAN": -20.5, "PBEsol": -18.6}, "principal_values_in_HSE06_MHz": [-190, -128, -128], "axis_of_b_in_HSE06": "0.21 0.86 -0.46", "quadrupole_coupling_eQVzz/h_MHz": {"HSE06": -2.66, "DD-PBE0": -2.78, "r²SCAN": -2.43, "PBEsol": -2.35}, "η_in_HSE06": 0.62}, {"nucleus": "¹⁷O", "count": 1, "place_Å": "0.55 2.53 -1.34", "from_the_nearest_atom_with_the_most_spin_Å": 1.88, "neighbours": "1 Si at 1.57 Å and 1 Ga at 1.88 Å", "spin_on_each_atom": {"HSE06": 0.127, "DD-PBE0": 0.127, "r²SCAN": 0.128, "PBEsol": 0.123}, "spin_in_its_sphere_in_HSE06": {"s": 0.013, "p": 0.089}, "isotropic_a_MHz": {"HSE06": -120, "DD-PBE0": -123, "r²SCAN": -123, "PBEsol": -110}, "core's_part_of_a_in_HSE06_MHz": 14.1, "axial_b_MHz": {"HSE06": -19.1, "DD-PBE0": -19.3, "r²SCAN": -19.4, "PBEsol": -17.6}, "principal_values_in_HSE06_MHz": [-158, -101, -99.9], "axis_of_b_in_HSE06": "-0.39 -0.40 0.83", "quadrupole_coupling_eQVzz/h_MHz": {"HSE06": -3.11, "DD-PBE0": -3.15, "r²SCAN": -2.88, "PBEsol": -3.08}, "η_in_HSE06": 0.92}, {"nucleus": "¹⁷O", "count": 1, "place_Å": "2.35 1.21 0.48", "from_the_nearest_atom_with_the_most_spin_Å": 1.85, "neighbours": "1 Si at 1.57 Å and 1 Ga at 1.85 Å", "spin_on_each_atom": {"HSE06": 0.043, "DD-PBE0": 0.041, "r²SCAN": 0.042, "PBEsol": 0.044}, "spin_in_its_sphere_in_HSE06": {"s": 0.006, "p": 0.026}, "isotropic_a_MHz": {"HSE06": -58.2, "DD-PBE0": -55.8, "r²SCAN": -59.4, "PBEsol": -60.5}, "core's_part_of_a_in_HSE06_MHz": 3.66, "axial_b_MHz": {"HSE06": -5.92, "DD-PBE0": -5.83, "r²SCAN": -5.96, "PBEsol": -5.7}, "principal_values_in_HSE06_MHz": [-70.0, -52.4, -52.1], "axis_of_b_in_HSE06": "0.96 -0.19 -0.22", "quadrupole_coupling_eQVzz/h_MHz": {"HSE06": -4.17, "DD-PBE0": -4.19, "r²SCAN": -3.94, "PBEsol": -4.11}, "η_in_HSE06": 0.53}, {"nucleus": "¹⁷O", "count": 1, "place_Å": "0.08 3.49 2.49", "from_the_nearest_atom_with_the_most_spin_Å": 3.35, "neighbours": "2 Si at 1.60 to 1.61 Å", "spin_on_each_atom": {"HSE06": 0.05, "DD-PBE0": 0.052, "r²SCAN": 0.048, "PBEsol": 0.045}, "spin_in_its_sphere_in_HSE06": {"s": 0.003, "p": 0.008}, "isotropic_a_MHz": {"HSE06": -32.1, "DD-PBE0": -30.9, "r²SCAN": -35.8, "PBEsol": -35.5}, "core's_part_of_a_in_HSE06_MHz": 0.8, "axial_b_MHz": {"HSE06": -1.96, "DD-PBE0": -2.13, "r²SCAN": -2.18, "PBEsol": -1.49}, "principal_values_in_HSE06_MHz": [-36.0, -30.2, -30.1], "axis_of_b_in_HSE06": "0.05 0.63 0.77", "quadrupole_coupling_eQVzz/h_MHz": {"HSE06": -5.65, "DD-PBE0": -5.76, "r²SCAN": -5.4, "PBEsol": -5.33}, "η_in_HSE06": 0.14}, {"nucleus": "¹⁷O", "count": 1, "place_Å": "0.57 -0.36 -1.16", "from_the_nearest_atom_with_the_most_spin_Å": 2.01, "neighbours": "1 Si at 1.58 Å, 1 Li at 1.82 Å and 1 Ga at 2.01 Å", "spin_on_each_atom": {"HSE06": 0.012, "DD-PBE0": 0.011, "r²SCAN": 0.012, "PBEsol": 0.014}, "spin_in_its_sphere_in_HSE06": {"s": 0.003, "p": 0.005}, "isotropic_a_MHz": {"HSE06": -31.8, "DD-PBE0": -28.3, "r²SCAN": -31.5, "PBEsol": -37.7}, "core's_part_of_a_in_HSE06_MHz": 0.25, "axial_b_MHz": {"HSE06": -1.4, "DD-PBE0": -1.36, "r²SCAN": -1.34, "PBEsol": -1.42}, "principal_values_in_HSE06_MHz": [-34.6, -30.5, -30.3], "axis_of_b_in_HSE06": "-0.20 0.84 0.51", "quadrupole_coupling_eQVzz/h_MHz": {"HSE06": -4.23, "DD-PBE0": -4.26, "r²SCAN": -4.04, "PBEsol": -4.11}, "η_in_HSE06": 0.24}, {"nucleus": "²⁹Si", "count": 1, "place_Å": "1.57 -1.38 -1.83", "from_the_nearest_atom_with_the_most_spin_Å": 3.39, "neighbours": "4 O at 1.58 to 1.64 Å", "spin_on_each_atom": {"HSE06": 0.003, "DD-PBE0": 0.002, "r²SCAN": 0.003, "PBEsol": 0.004}, "spin_in_its_sphere_in_HSE06": {"s": 0.002, "p": 0.001}, "isotropic_a_MHz": {"HSE06": -14.7, "DD-PBE0": -12.0, "r²SCAN": -15.3, "PBEsol": -20.3}, "axial_b_MHz": {"HSE06": -0.56, "DD-PBE0": -0.55, "r²SCAN": -0.52, "PBEsol": -0.52}, "principal_values_in_HSE06_MHz": [-15.8, -14.2, -14.1], "axis_of_b_in_HSE06": "0.70 -0.57 -0.43"}], "agreement_between_methods": {"about": "Each is against HSE06. The overlap is 1 − Σ|s − s′|/Σ(|s| + |s′|) over all atoms, and is 1 where their spins are the same. The counts and the mean are over the shells above that have a principal value of 5 MHz or more in HSE06, and the mean is of the changes' sizes, in the principal value whose axis lies nearest to that of HSE06's largest.", "DD-PBE0": {"overlap_of_the_atoms'_spins": 0.97, "shells_with_the_same_sign_of_a": "7 of 7", "same_strongest_shell": true, "mean_change_in_the_largest_principal_value_percent": 6}, "r²SCAN": {"overlap_of_the_atoms'_spins": 0.98, "shells_with_the_same_sign_of_a": "7 of 7", "same_strongest_shell": true, "mean_change_in_the_largest_principal_value_percent": 3}, "PBEsol": {"overlap_of_the_atoms'_spins": 0.91, "shells_with_the_same_sign_of_a": "7 of 7", "same_strongest_shell": true, "mean_change_in_the_largest_principal_value_percent": 13}}, "host_crystal": {"space_group": "P3_221", "primitive_cell_Å": ["4.9192 0.0000 0.0000", "-2.4596 4.2602 0.0000", "0.0000 0.0000 5.4160"], "supercell_matrix": [[-2, 1, 0], [-2, -3, 0], [2, 1, 2]], "nearest_image_Å": 13}, "run_times": ["a rough start in PBEsol or PBEsol+U, an HSE06 relaxation, and the couplings in HSE06 and then in the three other methods, in VASP (145 atoms): 5,036 s on 16 vCPUs (AMD EPYC)."]}